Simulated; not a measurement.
{"material": "WIr on α-Ga₂O₃(0001)", "family": "contacts to zinc oxide and gallium oxide", "design": {"semiconductor": "alpha-Ga2O3", "face": "(0001)", "contact": "WIr"}, "name": "WIr on α-Ga₂O₃(0001)", "semiconductor": "alpha-Ga2O3", "semiconductor_face": "(0001)", "contact": "WIr", "contact_structure": "relaxed from COD 1523681", "contact_space_group": "Pmma", "spin": "none, so any magnetic order is left out", "terminating_element": null, "segregated_element": null, "method": "Periodic cells of alternating semiconductor and contact, each with two interfaces and its own orientation of the contact, which takes the strain. The learned potential PET-MAD chose each cell's endings and arrangement. Our DFT code then relaxed all but the semiconductor's middle in r²SCAN (PAW, 480 eV). A barrier joins r²SCAN's Fermi level to the bulk's HSE06 band edges through the electrostatic potential in that middle, with spin–orbit coupling in the valence edge. It and the interface energy are means of the cell's two interfaces. The interface energy is against the bulk semiconductor and the strained contact, whose strain energy is the learned potential's, at the chemical potentials given, which are in the middle of any range that is left free, and against the pure element for any added atoms. That with no reservoir has each cell at the potentials that favour it least, of those that the two crystals allow. A relaxation has settled once its forces are under 0.12 eV/Å and the next step promises under 0.03 eV, or once they are under 0.35 eV/Å and two steps have gained under 0.03 eV.", "check_against_measurements": {"summary": "This method failed its comparison with measurements on such contacts. Against published electron barriers of 28 contacts on ZnO and β-Ga₂O₃, it was 0.57 eV off (root mean square), and 0.28 eV too low on average. The difference between two contacts was 0.75 eV off, which is worse than the 0.25 eV of predicting none, as it makes barriers vary with the metal far more than measured ones do. Compounds and interface energies are unchecked. That comparison came before the search was made to favour stoichiometric faces, and a rerun of most of its cases was still worse than predicting none. The calculated gaps of ZnO and β-Ga₂O₃ are only 2.50 and 4.19 eV, against a measured 3.35 (as quoted in Allen's thesis, University of Canterbury, 2008) and 4.88 (as quoted by Mock et al., Physical Review B 96, 245205, 2017), so hole barriers are probably too low. So these values are this method's, and aren't known to be a real contact's.", "properties": {}}, "notes": ["every interface is clean and at 0 K; the search lets the outer 3 to 4 Å of each crystal mix, which for a reactive metal can take up most or all of the contact, as that may be only 11 Å thick", "the search is short and can miss the lowest arrangement, and the barriers have no image lowering or band bending", "the k-mesh is shifted to leave out the zone's centre, so states at a band's very edge aren't sampled; a negative barrier means that the Fermi level lies in the band, and its size is rough", "VASP supplied the band edges' small steps from the k-mesh to the true extrema, and the spin–orbit shift", "in choosing the cells, any more or less O than a stoichiometric face has was priced at whichever end of the semiconductor's range of chemical potentials favours it least"], "caution": "Some of these results are doubtful; see the notes after them.", "electron_barrier_eV": 0.68, "hole_barrier_eV": 3.95, "hse06_band_gap_eV": 4.62, "interface_energy_J_per_m2": 1.67, "interface_energy_with_no_reservoir_J_per_m2": 2.48, "values_are": "means over the cells", "cells_without_a_result": 0, "barrier_standard_error_eV": 0.19, "barrier_standard_error_is": "from the 0.27 eV by which such a contact's cells usually scatter", "chemical_potentials_against_the_elements_eV": {"Ga": -2.59, "O": -1.72, "W": -0.3, "Ir": -0.3}, "cells": [{"contact_face": "(100)", "contact_strains_percent": [4.0, 3.2], "area_angstrom2": 43.0, "formula": "Ga36Ir21O54W21", "electron_barrier_eV": 0.67, "hole_barrier_eV": 3.96, "interface_energy_J_per_m2": 2.33, "k_mesh": [6, 4, 1], "largest_force_eV_per_angstrom": 0.062, "relaxation_settled": true, "thickest_mixed_layer_angstrom": 0.0, "contact_atoms": 42, "contact_atoms_over_3.6_angstrom_from_the_semiconductors": 30, "structure_from_the_learned_potential": {"lattice_angstrom": [[4.984, 0.0, 0.0], [0.0, 8.633, 0.0], [-0.005, 2.815, 35.827]], "species": ["Ir", "Ir", "W", "W", "Ir", "W", "W", "Ir", "Ir", "W", "Ir", "W", "Ga", "Ga", "O", "O", "O", "O", "O", "O", "Ga", "Ga", "Ga", "Ga", "O", "O", "O", "O", "O", "O", "Ga", "Ga", "Ga", "Ga", "O", "O", "O", "O", "O", "O", "Ga", "Ga", "Ga", "Ga", "O", "O", "O", "O", "O", "O", "Ga", "Ga", "Ga", "Ga", "O", "O", "O", "O", "O", "O", "Ga", "Ga", "Ga", "Ga", "O", "O", "O", "O", "O", "O", "Ga", "Ga", "Ga", "Ga", "O", "O", "O", "O", "O", "O", "Ga", "Ga", "Ga", "Ga", "O", "O", "O", "O", "O", "O", "Ga", "Ga", "Ga", "Ga", "O", "O", "O", "O", "O", "O", "Ga", "Ga", "W", "W", "W", "Ir", "Ir", "Ir", "W", "Ir", "Ir", "Ir", "W", "W", "Ir", "Ir", "Ir", "W", "W", "W", "W", "W", "W", "Ir", "Ir", "Ir", "Ir", "Ir", "Ir", "W", "W", "W"], "cartesian_positions_angstrom": [[4.906, 5.784, -13.558], [4.917, 0.032, -13.538], [2.484, 1.459, -13.546], [2.485, 4.337, -13.55], [4.916, 2.907, -13.52], [2.493, 7.229, -13.483], [4.13, 4.404, -11.465], [1.783, 2.906, -11.445], [1.713, 5.753, -11.452], [4.118, 1.425, -11.454], [1.699, 0.078, -11.418], [4.277, 7.214, -11.429], [2.397, 7.188, -9.476], [0.085, 2.912, -9.471], [4.255, 7.198, -9.22], [4.061, 1.374, -9.165], [4.122, 4.478, -9.112], [1.639, 0.151, -8.972], [1.528, 5.694, -8.884], [1.8, 2.827, -8.894], [4.942, 0.015, -8.112], [2.53, 4.33, -8.037], [0.027, 5.748, -7.666], [2.464, 1.448, -7.686], [3.433, 0.006, -6.825], [3.304, 5.67, -6.786], [3.281, 2.984, -6.762], [0.741, 7.319, -6.781], [0.742, 1.326, -6.762], [0.964, 4.322, -6.717], [0.001, 2.875, -5.881], [2.49, 7.202, -5.902], [4.99, 0.004, -5.309], [2.484, 4.309, -5.271], [1.744, 8.506, -4.52], [4.222, 1.562, -4.506], [1.511, 2.87, -4.494], [4.221, 4.19, -4.495], [1.738, 5.892, -4.512], [4.007, 7.199, -4.517], [2.492, 1.439, -3.657], [0.0, 5.755, -3.657], [0.0, 2.878, -3.064], [2.492, 7.194, -3.064], [0.757, 4.445, -2.24], [3.249, 2.75, -2.24], [0.979, 1.439, -2.24], [3.249, 0.128, -2.24], [0.757, 7.066, -2.24], [3.471, 5.755, -2.24], [2.492, 4.316, -1.417], [0.0, 0.0, -1.417], [2.492, 1.439, -0.823], [0.0, 5.755, -0.823], [4.228, 1.311, 0.0], [1.736, 3.006, 0.0], [4.005, 4.316, 0.0], [1.736, 5.627, 0.0], [4.228, 7.322, 0.0], [1.513, 8.633, 0.0], [0.0, 2.878, 0.823], [2.492, 7.194, 0.823], [2.492, 4.316, 1.417], [4.984, 8.633, 1.417], [3.249, 5.884, 2.24], [0.757, 4.188, 2.24], [3.471, 2.878, 2.24], [0.757, 1.567, 2.24], [3.249, 8.505, 2.24], [0.979, 7.194, 2.24], [0.0, 5.755, 3.064], [2.492, 1.439, 3.064], [0.0, 2.878, 3.657], [2.492, 7.194, 3.657], [1.739, 2.742, 4.512], [4.22, 4.443, 4.496], [1.511, 5.763, 4.495], [4.222, 7.071, 4.506], [1.743, 0.127, 4.519], [4.007, 1.435, 4.517], [2.484, 4.324, 5.273], [4.99, 8.629, 5.309], [0.001, 5.759, 5.88], [2.49, 1.431, 5.901], [0.965, 4.311, 6.716], [0.743, 7.306, 6.763], [0.739, 1.315, 6.777], [3.282, 5.649, 6.765], [3.304, 2.964, 6.786], [3.434, 8.627, 6.823], [0.028, 2.885, 7.664], [2.466, 7.186, 7.687], [2.531, 4.303, 8.04], [4.945, 8.618, 8.111], [1.526, 2.94, 8.881], [1.8, 5.806, 8.897], [1.642, 8.482, 8.971], [4.123, 4.156, 9.118], [4.06, 7.262, 9.162], [4.258, 1.435, 9.218], [0.084, 5.723, 9.47], [2.4, 1.446, 9.47], [4.273, 1.425, 11.425], [4.12, 7.219, 11.448], [4.129, 4.232, 11.461], [1.703, 8.558, 11.419], [1.79, 5.726, 11.443], [1.716, 2.88, 11.451], [2.492, 1.403, 13.482], [4.912, 5.73, 13.519], [4.913, 8.606, 13.54], [4.901, 2.853, 13.557], [2.483, 7.17, 13.542], [2.484, 4.293, 13.547], [1.73, 5.728, 15.734], [1.737, 8.61, 15.73], [1.74, 2.841, 15.728], [4.183, 7.166, 15.753], [4.176, 1.408, 15.759], [4.183, 4.294, 15.757], [2.472, 7.164, 17.912], [2.472, 1.407, 17.913], [2.472, 4.283, 17.912], [4.924, 5.727, 17.913], [4.927, 8.605, 17.914], [4.927, 2.85, 17.912], [1.728, 5.721, 20.094], [1.738, 8.608, 20.1], [1.736, 2.838, 20.098], [4.181, 7.158, 20.071], [4.174, 1.411, 20.07], [4.182, 4.286, 20.075]]}, "structure_relaxed_in_r2scan": {"lattice_angstrom": [[4.984, 0.0, 0.0], [0.0, 8.633, 0.0], [-0.003, 2.856, 35.676]], "species": ["Ir", "Ir", "W", "W", "Ir", "W", "W", "Ir", "Ir", "W", "Ir", "W", "Ga", "Ga", "O", "O", "O", "O", "O", "O", "Ga", "Ga", "Ga", "Ga", "O", "O", "O", "O", "O", "O", "Ga", "Ga", "Ga", "Ga", "O", "O", "O", "O", "O", "O", "Ga", "Ga", "Ga", "Ga", "O", "O", "O", "O", "O", "O", "Ga", "Ga", "Ga", "Ga", "O", "O", "O", "O", "O", "O", "Ga", "Ga", "Ga", "Ga", "O", "O", "O", "O", "O", "O", "Ga", "Ga", "Ga", "Ga", "O", "O", "O", "O", "O", "O", "Ga", "Ga", "Ga", "Ga", "O", "O", "O", "O", "O", "O", "Ga", "Ga", "Ga", "Ga", "O", "O", "O", "O", "O", "O", "Ga", "Ga", "W", "W", "W", "Ir", "Ir", "Ir", "W", "Ir", "Ir", "Ir", "W", "W", "Ir", "Ir", "Ir", "W", "W", "W", "W", "W", "W", "Ir", "Ir", "Ir", "Ir", "Ir", "Ir", "W", "W", "W"], "cartesian_positions_angstrom": [[4.915, 5.765, -13.5], [4.918, 0.006, -13.494], [2.517, 1.444, -13.475], [2.516, 4.324, -13.47], [4.923, 2.885, -13.463], [2.516, 7.204, -13.406], [4.131, 4.398, -11.402], [1.795, 2.882, -11.389], [1.665, 5.706, -11.371], [4.117, 1.379, -11.402], [1.668, 0.07, -11.367], [4.289, 7.195, -11.364], [2.436, 7.197, -9.473], [0.062, 2.882, -9.447], [4.262, 7.16, -9.048], [4.054, 1.364, -9.028], [4.139, 4.453, -9.021], [1.65, 0.126, -8.895], [1.544, 5.695, -8.886], [1.794, 2.825, -8.89], [4.964, 0.004, -8.045], [2.514, 4.328, -8.025], [0.005, 5.76, -7.698], [2.488, 1.442, -7.69], [3.444, 0.012, -6.739], [3.289, 5.653, -6.733], [3.265, 2.984, -6.719], [0.738, 7.298, -6.713], [0.767, 1.329, -6.713], [0.957, 4.333, -6.704], [0.005, 2.882, -5.885], [2.486, 7.196, -5.896], [4.986, 0.003, -5.289], [2.489, 4.314, -5.28], [1.735, 8.503, -4.481], [4.228, 1.565, -4.473], [1.514, 2.881, -4.47], [4.22, 4.188, -4.47], [1.74, 5.885, -4.478], [4.004, 7.201, -4.477], [2.492, 1.439, -3.657], [0.0, 5.755, -3.657], [0.0, 2.878, -3.064], [2.492, 7.194, -3.064], [0.757, 4.445, -2.24], [3.249, 2.75, -2.24], [0.979, 1.439, -2.24], [3.249, 0.128, -2.24], [0.757, 7.066, -2.24], [3.471, 5.755, -2.24], [2.492, 4.316, -1.417], [0.0, 0.0, -1.417], [2.492, 1.439, -0.823], [0.0, 5.755, -0.823], [4.228, 1.311, 0.0], [1.736, 3.006, 0.0], [4.005, 4.316, 0.0], [1.736, 5.627, 0.0], [4.228, 7.322, 0.0], [1.513, 8.633, 0.0], [0.0, 2.878, 0.823], [2.492, 7.194, 0.823], [2.492, 4.316, 1.417], [4.984, 8.633, 1.417], [3.249, 5.884, 2.24], [0.757, 4.188, 2.24], [3.471, 2.878, 2.24], [0.757, 1.567, 2.24], [3.249, 8.505, 2.24], [0.979, 7.194, 2.24], [0.0, 5.755, 3.064], [2.492, 1.439, 3.064], [0.0, 2.878, 3.657], [2.492, 7.194, 3.657], [1.74, 2.748, 4.479], [4.22, 4.444, 4.471], [1.514, 5.752, 4.47], [4.227, 7.067, 4.473], [1.734, 0.129, 4.48], [4.004, 1.432, 4.478], [2.489, 4.318, 5.281], [4.985, 8.629, 5.29], [0.004, 5.75, 5.885], [2.485, 1.435, 5.896], [0.955, 4.297, 6.703], [0.765, 7.303, 6.714], [0.737, 1.333, 6.713], [3.266, 5.648, 6.72], [3.29, 2.978, 6.733], [3.443, 8.618, 6.74], [0.004, 2.87, 7.699], [2.486, 7.189, 7.692], [2.512, 4.302, 8.025], [4.961, 8.627, 8.046], [1.543, 2.935, 8.886], [1.793, 5.805, 8.89], [1.647, 8.505, 8.897], [4.137, 4.177, 9.021], [4.053, 7.265, 9.028], [4.26, 1.471, 9.05], [0.061, 5.747, 9.447], [2.434, 1.433, 9.473], [4.287, 1.434, 11.366], [4.115, 7.249, 11.405], [4.129, 4.231, 11.405], [1.666, 8.559, 11.37], [1.792, 5.747, 11.392], [1.664, 2.922, 11.375], [2.514, 1.424, 13.409], [4.92, 5.743, 13.466], [4.916, 8.623, 13.498], [4.912, 2.863, 13.503], [2.514, 7.184, 13.478], [2.513, 4.304, 13.474], [1.742, 5.742, 15.642], [1.746, 8.623, 15.637], [1.747, 2.861, 15.635], [4.179, 7.182, 15.693], [4.17, 1.424, 15.704], [4.178, 4.302, 15.694], [2.485, 7.186, 17.841], [2.482, 1.424, 17.84], [2.485, 4.296, 17.84], [4.952, 5.741, 17.841], [4.954, 8.62, 17.841], [4.954, 2.863, 17.84], [1.742, 5.741, 20.039], [1.747, 8.622, 20.045], [1.746, 2.86, 20.044], [4.178, 7.18, 19.987], [4.17, 1.425, 19.977], [4.178, 4.301, 19.987]]}}, {"contact_face": "(010)", "contact_strains_percent": [3.2, -3.1], "area_angstrom2": 43.0, "formula": "Ga41Ir16O66W19", "electron_barrier_eV": 0.68, "hole_barrier_eV": 3.94, "interface_energy_J_per_m2": 1.02, "k_mesh": [6, 4, 1], "largest_force_eV_per_angstrom": 0.099, "relaxation_settled": true, "thickest_mixed_layer_angstrom": 0.0, "contact_atoms": 35, "contact_atoms_over_3.6_angstrom_from_the_semiconductors": 19, "structure_from_the_learned_potential": {"lattice_angstrom": [[4.984, 0.0, 0.0], [0.0, 8.633, 0.0], [-0.065, 2.901, 36.838]], "species": ["W", "W", "W", "W", "Ir", "Ir", "Ir", "Ir", "W", "W", "W", "W", "O", "O", "O", "O", "O", "O", "Ga", "Ga", "Ga", "Ga", "O", "O", "O", "O", "O", "O", "Ga", "Ga", "Ga", "Ga", "O", "O", "O", "O", "O", "O", "Ga", "Ga", "Ga", "Ga", "O", "O", "O", "O", "O", "O", "Ga", "Ga", "Ga", "Ga", "O", "O", "O", "O", "O", "O", "Ga", "Ga", "Ga", "Ga", "O", "O", "O", "O", "O", "O", "Ga", "Ga", "Ga", "Ga", "O", "O", "O", "O", "O", "O", "Ga", "Ga", "Ga", "Ga", "O", "O", "O", "O", "O", "O", "Ga", "Ga", "Ga", "Ga", "O", "O", "O", "O", "O", "O", "Ga", "Ga", "Ga", "Ga", "O", "O", "O", "O", "O", "O", "Ga", "Ga", "Ga", "Ga", "O", "O", "O", "O", "O", "O", "Ga", "W", "W", "W", "Ir", "Ir", "Ir", "Ir", "W", "W", "W", "W", "Ir", "Ir", "Ir", "Ir", "W", "W", "W", "W", "Ir", "Ir", "Ir", "Ir"], "cartesian_positions_angstrom": [[3.748, 5.617, -15.847], [2.106, 7.769, -15.663], [2.094, 3.453, -15.618], [3.792, 1.289, -15.637], [1.342, 1.3, -14.26], [4.528, 3.46, -14.29], [4.54, 7.76, -14.239], [1.292, 5.604, -14.224], [3.648, 5.584, -13.12], [2.012, 7.857, -12.894], [4.14, 1.32, -12.782], [1.761, 3.459, -12.72], [3.119, 0.109, -11.437], [3.137, 2.662, -11.471], [0.549, 1.678, -11.271], [3.541, 5.925, -11.287], [0.818, 4.206, -11.221], [1.217, 7.167, -11.223], [0.186, 5.79, -10.355], [2.278, 1.418, -10.28], [4.923, 2.893, -9.861], [2.556, 7.174, -9.807], [4.208, 4.443, -9.05], [4.267, 7.099, -9.044], [3.943, 1.458, -9.009], [1.719, 0.099, -8.998], [1.563, 5.759, -8.976], [1.675, 2.745, -8.983], [2.502, 4.293, -8.148], [4.96, 0.031, -8.146], [4.988, 5.756, -7.521], [2.489, 1.443, -7.507], [3.249, 5.632, -6.768], [0.98, 4.311, -6.76], [3.466, -0.008, -6.76], [0.758, 7.33, -6.761], [3.252, 3.015, -6.756], [0.74, 1.315, -6.756], [0.0, 2.883, -5.893], [2.488, 7.191, -5.898], [4.983, -0.004, -5.296], [2.491, 4.317, -5.296], [1.741, 8.506, -4.511], [4.221, 1.569, -4.514], [1.514, 2.87, -4.513], [4.23, 4.193, -4.509], [1.73, 5.887, -4.513], [4.004, 7.186, -4.51], [2.492, 1.439, -3.657], [0.0, 5.755, -3.657], [0.0, 2.878, -3.064], [2.492, 7.194, -3.064], [0.757, 4.445, -2.24], [3.249, 2.75, -2.24], [0.979, 1.439, -2.24], [3.249, 0.128, -2.24], [0.757, 7.066, -2.24], [3.471, 5.755, -2.24], [2.492, 4.316, -1.417], [0.0, 0.0, -1.417], [2.492, 1.439, -0.823], [0.0, 5.755, -0.823], [4.228, 1.311, 0.0], [1.736, 3.006, 0.0], [4.005, 4.316, 0.0], [1.736, 5.627, 0.0], [4.228, 7.322, 0.0], [1.513, 8.633, 0.0], [0.0, 2.878, 0.823], [2.492, 7.194, 0.823], [2.492, 4.316, 1.417], [4.984, 8.633, 1.417], [3.249, 5.884, 2.24], [0.757, 4.188, 2.24], [3.471, 2.878, 2.24], [0.757, 1.567, 2.24], [3.249, 8.505, 2.24], [0.979, 7.194, 2.24], [0.0, 5.755, 3.064], [2.492, 1.439, 3.064], [0.0, 2.878, 3.657], [2.492, 7.194, 3.657], [1.73, 2.742, 4.505], [4.231, 4.444, 4.504], [1.514, 5.763, 4.507], [4.224, 7.066, 4.51], [1.744, 0.123, 4.521], [4.006, 1.441, 4.513], [2.491, 4.312, 5.294], [4.984, 8.635, 5.301], [0.001, 5.756, 5.89], [2.492, 1.437, 5.904], [3.262, 5.634, 6.745], [3.244, 2.998, 6.744], [0.998, 4.33, 6.742], [0.743, 7.324, 6.756], [0.756, 1.314, 6.766], [3.481, 8.638, 6.787], [2.48, 7.185, 7.496], [0.004, 2.9, 7.512], [2.51, 4.317, 8.145], [0.012, 0.003, 8.158], [4.245, 4.203, 8.936], [1.773, 5.895, 8.994], [1.764, 8.536, 8.992], [1.546, 2.892, 9.025], [4.232, 1.564, 9.033], [4.085, 7.163, 9.078], [0.089, 5.734, 9.862], [2.511, 1.45, 9.891], [2.548, 7.274, 10.286], [0.011, 2.879, 10.298], [1.007, 1.533, 11.271], [3.291, 0.118, 11.282], [0.306, 4.462, 11.269], [0.903, 7.111, 11.323], [3.247, 2.826, 11.335], [3.095, 5.776, 11.448], [4.954, 0.036, 12.139], [3.842, 4.325, 12.735], [2.205, 2.05, 12.954], [1.983, 6.33, 13.008], [1.318, 4.17, 14.135], [4.549, 2.072, 14.197], [4.531, 6.337, 14.259], [1.231, 8.524, 14.28], [3.724, 8.527, 15.458], [3.752, 4.189, 15.544], [2.087, 2.031, 15.656], [2.068, 6.371, 15.694], [1.289, 4.195, 16.996], [1.29, 8.517, 17.025], [4.508, 6.357, 16.999], [4.519, 2.04, 16.982], [3.733, 4.196, 18.364], [3.726, 8.518, 18.289], [2.037, 6.357, 18.448], [2.043, 2.038, 18.424], [1.275, 4.202, 19.794], [1.238, 8.514, 19.79], [4.478, 6.34, 19.763], [4.493, 2.054, 19.762]]}, "structure_relaxed_in_r2scan": {"lattice_angstrom": [[4.984, 0.0, 0.0], [0.0, 8.633, 0.0], [-0.004, 2.885, 36.741]], "species": ["W", "W", "W", "W", "Ir", "Ir", "Ir", "Ir", "W", "W", "W", "W", "O", "O", "O", "O", "O", "O", "Ga", "Ga", "Ga", "Ga", "O", "O", "O", "O", "O", "O", "Ga", "Ga", "Ga", "Ga", "O", "O", "O", "O", "O", "O", "Ga", "Ga", "Ga", "Ga", "O", "O", "O", "O", "O", "O", "Ga", "Ga", "Ga", "Ga", "O", "O", "O", "O", "O", "O", "Ga", "Ga", "Ga", "Ga", "O", "O", "O", "O", "O", "O", "Ga", "Ga", "Ga", "Ga", "O", "O", "O", "O", "O", "O", "Ga", "Ga", "Ga", "Ga", "O", "O", "O", "O", "O", "O", "Ga", "Ga", "Ga", "Ga", "O", "O", "O", "O", "O", "O", "Ga", "Ga", "Ga", "Ga", "O", "O", "O", "O", "O", "O", "Ga", "Ga", "Ga", "Ga", "O", "O", "O", "O", "O", "O", "Ga", "W", "W", "W", "Ir", "Ir", "Ir", "Ir", "W", "W", "W", "W", "Ir", "Ir", "Ir", "Ir", "W", "W", "W", "W", "Ir", "Ir", "Ir", "Ir"], "cartesian_positions_angstrom": [[3.695, 5.621, -15.752], [2.075, 7.774, -15.617], [2.064, 3.468, -15.607], [3.734, 1.294, -15.619], [1.315, 1.325, -14.237], [4.486, 3.436, -14.23], [4.501, 7.803, -14.189], [1.188, 5.614, -14.218], [3.566, 5.581, -13.041], [1.984, 7.854, -12.899], [4.193, 1.344, -12.714], [1.792, 3.508, -12.728], [3.084, 0.101, -11.399], [3.137, 2.674, -11.41], [0.508, 1.609, -11.202], [3.566, 5.917, -11.196], [0.812, 4.16, -11.169], [1.216, 7.144, -11.186], [0.24, 5.772, -10.35], [2.244, 1.411, -10.282], [4.894, 2.901, -9.868], [2.597, 7.181, -9.852], [4.218, 4.436, -8.986], [4.276, 7.098, -8.987], [3.949, 1.46, -8.962], [1.738, 0.093, -8.956], [1.58, 5.769, -8.938], [1.658, 2.741, -8.948], [2.498, 4.291, -8.15], [4.973, 0.032, -8.155], [4.984, 5.762, -7.535], [2.497, 1.437, -7.522], [3.255, 5.631, -6.723], [0.978, 4.32, -6.728], [3.472, -0.006, -6.72], [0.754, 7.325, -6.718], [3.244, 3.012, -6.718], [0.752, 1.307, -6.723], [0.002, 2.881, -5.899], [2.488, 7.191, -5.9], [4.983, -0.004, -5.304], [2.492, 4.32, -5.306], [1.735, 8.506, -4.48], [4.226, 1.568, -4.484], [1.515, 2.878, -4.483], [4.227, 4.189, -4.482], [1.735, 5.884, -4.482], [4.004, 7.191, -4.481], [2.492, 1.439, -3.657], [0.0, 5.755, -3.657], [0.0, 2.878, -3.064], [2.492, 7.194, -3.064], [0.757, 4.445, -2.24], [3.249, 2.75, -2.24], [0.979, 1.439, -2.24], [3.249, 0.128, -2.24], [0.757, 7.066, -2.24], [3.471, 5.755, -2.24], [2.492, 4.316, -1.417], [0.0, 0.0, -1.417], [2.492, 1.439, -0.823], [0.0, 5.755, -0.823], [4.228, 1.311, 0.0], [1.736, 3.006, 0.0], [4.005, 4.316, 0.0], [1.736, 5.627, 0.0], [4.228, 7.322, 0.0], [1.513, 8.633, 0.0], [0.0, 2.878, 0.823], [2.492, 7.194, 0.823], [2.492, 4.316, 1.417], [4.984, 8.633, 1.417], [3.249, 5.884, 2.24], [0.757, 4.188, 2.24], [3.471, 2.878, 2.24], [0.757, 1.567, 2.24], [3.249, 8.505, 2.24], [0.979, 7.194, 2.24], [0.0, 5.755, 3.064], [2.492, 1.439, 3.064], [0.0, 2.878, 3.657], [2.492, 7.194, 3.657], [1.734, 2.746, 4.477], [4.227, 4.445, 4.478], [1.514, 5.757, 4.478], [4.228, 7.071, 4.479], [1.74, 0.127, 4.49], [4.006, 1.438, 4.483], [2.491, 4.313, 5.304], [4.985, 8.637, 5.306], [0.002, 5.755, 5.893], [2.492, 1.44, 5.906], [3.253, 5.633, 6.706], [3.249, 3.005, 6.713], [0.991, 4.323, 6.708], [0.75, 7.331, 6.718], [0.754, 1.317, 6.73], [3.478, 8.631, 6.742], [2.483, 7.184, 7.497], [0.002, 2.9, 7.534], [2.501, 4.32, 8.158], [0.011, 0.008, 8.158], [4.233, 4.21, 8.92], [1.738, 5.897, 8.94], [1.769, 8.544, 8.944], [1.528, 2.89, 8.981], [4.229, 1.573, 8.986], [4.071, 7.157, 9.008], [0.069, 5.746, 9.889], [2.516, 1.458, 9.896], [2.547, 7.272, 10.254], [0.001, 2.874, 10.317], [1.014, 1.502, 11.228], [3.311, 0.103, 11.212], [0.326, 4.462, 11.262], [0.888, 7.111, 11.247], [3.231, 2.795, 11.274], [3.094, 5.771, 11.35], [4.955, 0.022, 12.126], [3.811, 4.375, 12.73], [2.213, 2.064, 12.941], [1.947, 6.27, 12.937], [1.291, 4.167, 14.18], [4.516, 2.058, 14.165], [4.484, 6.312, 14.228], [1.219, 8.509, 14.254], [3.752, 8.521, 15.492], [3.718, 4.18, 15.558], [2.089, 1.998, 15.612], [2.06, 6.365, 15.629], [1.26, 4.187, 16.969], [1.281, 8.503, 17.001], [4.506, 6.36, 16.974], [4.519, 2.021, 16.962], [3.735, 4.185, 18.37], [3.725, 8.505, 18.334], [2.052, 6.334, 18.374], [2.047, 2.041, 18.364], [1.282, 4.19, 19.75], [1.248, 8.501, 19.736], [4.501, 6.337, 19.734], [4.518, 2.037, 19.732]]}}], "notes_on_the_results": {"notes": ["in cell 2 the two interfaces together hold much more O than the semiconductor's formula gives, as the search could add and remove atoms; a real contact with less O to draw on could have another barrier", "the search could add or remove atoms at the chemical potentials given, as if from a reservoir, and the interface energy includes what that gained; had the two crystals been their only source, with pure elements left over, the same cells would give 2.48 J/m², or less if those elements reacted in turn"]}, "run_times": ["structure search with the learned potential PET-MAD, 2 runs (132 to 142 atoms): 595 to 687 s each on 16 vCPUs (AMD EPYC, Intel Xeon).", "r²SCAN relaxation in our DFT code, 2 runs (132 to 142 atoms): 281 to 618 s each on 16 vCPUs (Intel Xeon).", "r²SCAN single point in our DFT code (132 atoms): 1,716 s on 16 vCPUs (Intel Xeon).", "r²SCAN single point in our DFT code (142 atoms): 273 s on 16 vCPUs (Intel Xeon)."]}